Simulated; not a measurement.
{"formula": "CuCoSnS4", "space_group": "Imma", "property": "electronic permittivity and Born charges", "method": {"name": "HSE06 perturbation theory, with the ions held, on the structure from r²SCAN", "program": "dft", "known_error": "In our tests of HSE06 on 19 crystals without moments, the electronic permittivity was typically 2% from the measured one, and at worst 35% too low."}, "notes": ["The indices and the reflectance, at normal incidence, hold well below the gap and above the vibrations, and the polarisability is by Clausius and Mossotti's relation. A single permittivity is a mean over directions, and the single index and the reflectance follow from the mean electronic permittivity. The principal indices are listed lowest first, and the birefringence is their spread.", "Tensors have x along a and y in the plane of a and b, and a Born tensor is that of the atom at its site's listed position, with a row for each direction of the field. An element's sites are numbered in the structure's order.", "The structure's stability wasn't tested in HSE06.", "The values leave out spin–orbit coupling.", "The remaining notes are on the crystal's structure and ground state.", "r²SCAN puts Cu's and Ag's filled d levels too high, so such a compound's gap is typically 0.6 to 1.1 eV too narrow, and can close."], "caution": "Some of these results are doubtful; see the notes after them.", "values": {"electronic_permittivity": 9.05, "refractive_index": 3.01, "principal_refractive_indices": [2.946, 3.011, 3.067], "birefringence": 0.121, "reflectance_below_the_gap": 0.251, "electronic_polarisability_Å3_per_formula_unit": 21.7, "electronic_permittivity_tensor": [[9.41, 0, 0], [0, 8.68, 0], [0, 0, 9.07]], "born_charges_e": [{"site": "Cu", "mean": 0.58, "tensor": [[0.3, 0, 0], [0, 0.75, 0], [0, 0, 0.7]]}, {"site": "Co", "mean": 0.66, "tensor": [[1.61, 0, -0.06], [0, -0.02, 0], [0, 0, 0.37]]}, {"site": "Sn", "mean": 3.97, "tensor": [[3.39, 0, 0], [0, 4.67, 1.72], [0, 1.77, 3.84]]}, {"site": "S1", "mean": -1.1, "tensor": [[-1.46, 0, 0], [0, -1.05, -0.32], [0, -0.33, -0.79]]}, {"site": "S2", "mean": -1.5, "tensor": [[-1.19, 0, -0.03], [0, -1.65, 0], [-0.16, 0, -1.67]]}]}, "structure": {"cell": {"a": 7.002, "b": 7.135, "c": 9.988}, "sites": [["Cu", "4e", 0, 0.25, 0.6321], ["Co", "4c", 0.25, 0.25, 0.25], ["Sn", "4a", 0, 0, 0], ["S", "8h", 0, 0.0318, 0.2519], ["S", "8i", 0.2454, 0.25, 0.4804]], "relaxed_in": "r²SCAN", "starting_structure": "a calculated one from the Alexandria database"}, "ground_state": {"method": "r²SCAN", "program": "dft", "energy_above_hull_meV_per_atom": 3, "magnetic_order": "none"}, "notes_on_the_results": {"notes": ["Those differ slightly, which adds to the error of any difference between the runs, and can by itself fail a check.", "The field's first k-mesh was too coarse, so HSE06's response is from a finer one.", "Where the gap without exact exchange is narrow or closed, as it is here, HSE06's electronic permittivity can be far off."]}, "run_times": {"this_property": ["HSE06 single point (14 atoms, 3×3×3 k-mesh): 17 s on 16 vCPUs (AMD EPYC).", "HSE06 DFPT permittivity and Born charges with their ground state (14 atoms, 3×3×3 k-mesh): 22 min on 16 vCPUs (AMD EPYC).", "r²SCAN DFPT permittivity and Born charges with their ground state (14 atoms, 3×3×3 k-mesh): 1.7 min on 16 vCPUs (AMD EPYC).", "r²SCAN DFPT permittivity and Born charges with their ground state (14 atoms, 5×5×5 k-mesh, further k-points of its own for the field's response): 45 s on 16 vCPUs (AMD EPYC).", "HSE06 DFPT permittivity and Born charges with their ground state (14 atoms, 5×5×5 k-mesh, further k-points of its own for the field's response): 3.9 min on 32 vCPUs (AMD EPYC).", "Together these used 8.8 vCPU-hours."]}}